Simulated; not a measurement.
{"formula": "RbHgRuBr6", "space_group": "P312", "property": "relaxed structure and formation energy", "method": {"name": "r²SCAN+rVV10", "program": "dft"}, "notes": ["A learned potential took the relaxation's first steps, and DFT finished it. No distortion of lower symmetry was looked for, except any that an order of spins or orbitals brings, so the crystal may be unstable against one.", "The values with spin–orbit coupling rest on a further run, with no atom moved and the spins started along c. All the others leave it out.", "The hull is built from a list of measured and predicted phases of these elements, in the same method. Most of those were relaxed by a learned potential and then loosely by DFT, which in a few left the potential's cell as it was.", "In our tests the cohesive energies of 22 transition metals missed by 0.4 eV per atom on average, and a compound carries its elements' errors in proportion.", "The formation energy is relative to bcc Rb, solid Hg, hcp Ru and solid Br₂.", "Our list of phases has no other structure of this formula, so none was compared.", "Its gap is called direct or indirect in the zone of the magnetic cell, which is twice as large as the crystal's primitive cell and folds its bands.", "Without a U, the gap in r²SCAN+rVV10 of a compound with moments on an open d shell can be several times too narrow.", "The magnetic orders were compared without spin–orbit coupling, which is strong on Ru, and can change which is lowest.", "r²SCAN+rVV10 can choose the wrong magnetic order, or give one to a crystal that really has none."], "values": {"formation_energy_eV_per_atom": -0.76, "energy_above_hull_meV_per_atom": 65, "cohesive_energy_eV_per_atom": 2.67, "band_gap_eV": 0.41, "gap_is_direct": true, "least_direct_gap_eV": 0.41, "density_g_per_cm3": 4.66, "volume_Å3_per_atom": 34.29, "magnetic_order": "antiferromagnetic", "kind_of_order_is_decided_in_this_method": true, "net_moment_μB_per_formula_unit": 0.0, "formation_energy_with_spin_orbit_eV_per_atom": -0.755, "band_gap_with_spin_orbit_eV": 0.35, "dimensions_of_bonding": 3, "is_polar": false, "nearest_neighbours_Å": {"Ru–Br": 2.51, "Hg–Br": 2.82, "Rb–Br": 3.36}, "neighbours": {"Rb": "6 Br at 3.36 Å [RbBr₆ octahedron, angles 80 to 105°]", "Hg": "6 Br at 2.82 Å [HgBr₆ octahedron, angles 76 to 96°]", "Ru": "6 Br at 2.51 Å [RuBr₆ octahedron]", "Br": "1 Ru at 2.51 Å, 1 Hg at 2.82 Å (Ru–Br–Hg 98°) and 1 Rb at 3.36 Å"}, "lowest_mixture_of_other_formulas": [{"formula": "Rb3Ru2Br9", "space_group": "P6_3/mmc", "share_of_atoms": 0.518, "formation_energy_eV_per_atom": -1.126, "structure_is_by_analogy": true}, {"formula": "HgBr2", "space_group": "Cmc2_1", "share_of_atoms": 0.333, "formation_energy_eV_per_atom": -0.542, "structure_is_from": "the Materials Project"}, {"formula": "RuBr3", "space_group": "Pmmn", "share_of_atoms": 0.148, "formation_energy_eV_per_atom": -0.405, "structure_is_from": "the Materials Project"}], "energy_above_that_mixture_meV_per_atom": 65}, "structure": {"cell": {"a": 6.952, "c": 7.371}, "sites": [["Rb", "1a", 0, 0, 0], ["Hg", "1d", "1/3", "2/3", 0.5], ["Ru", "1f", "2/3", "1/3", 0.5], ["Br", "6l", 0.3757, 0.0345, 0.3044]], "relaxed_in": "r²SCAN+rVV10", "before_relaxation": {"source": "a calculated one from the Alexandria database", "space_group": "P312", "cell": {"a": 7.136, "c": 7.498}, "sites": [["Rb", "1a", 0, 0, 0], ["Hg", "1d", "1/3", "2/3", 0.5], ["Ru", "1f", "2/3", "1/3", 0.5], ["Br", "6l", 0.3859, 0.0392, 0.3057]]}}, "notes_on_the_results": {"notes": ["Through its 6 Br, Hg shares edges with 3 Ru. Through its 6 Br, Ru shares edges with 3 Hg. That count leaves out Rb.", "Spin–orbit coupling changes the gap by at most a third, and on average narrows the direct gaps by under a third of the least one, so the bands are taken not to be inverted by it."], "on_the_method": {"known_error": "On compounds with a large volume per atom in our tests, it missed measured formation enthalpies by 0.06 eV per atom and volumes by 1.7% on average. Its competing phases and elements may have used any of our builds. Put on one zero, their energies agreed within 0.13 meV per atom in nine of ten, but about one magnetic run in fifty ended in another state."}}, "run_times": {"relaxation_and_ground_state": ["The learned potential PET-MAD, first guess at the structure, which DFT may not use (9 atoms): 9 s on 4 vCPUs (AMD EPYC).", "r²SCAN+rVV10 single point, 5 runs (9 atoms): from 15 s (81 k-points, light settings) to 29 s (96 k-points, spin-polarised, light settings) on 4 vCPUs (Intel Xeon), summing to 2.0 min.", "r²SCAN+rVV10 single point, 6 runs (spin-polarised): from 11 s (18 atoms, 50 k-points, light settings) to 2.7 min (18 atoms, 192 k-points) on 16 vCPUs (Intel Xeon), summing to 5.0 min.", "r²SCAN+rVV10 relaxation (9 atoms, 150 k-points, spin-polarised, 6 steps): 32 s on 16 vCPUs (Intel Xeon).", "r²SCAN+rVV10 single point with band energies, 3 runs (18 atoms, spin-polarised): from 26 s (24 k-points, bands at 10 k-points) to 2.5 min (192 k-points, bands at 78 k-points) on 16 vCPUs (Intel Xeon), summing to 4.7 min.", "r²SCAN+rVV10+SOC single point with band energies, 2 runs (18 atoms, 24 k-points): 60 s (bands at 10 k-points) and 65 s (with a search for the band edges over many further k-points) on 16 vCPUs (Intel Xeon).", "Together these used 3.4 vCPU-hours."]}}